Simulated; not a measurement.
{"material": "TaPd₃ on ZnTe(110)", "family": "metallic compounds on III–V and II–VI semiconductors", "design": {"semiconductor": "ZnTe", "face": "(110)", "contact": "TaPd3"}, "name": "TaPd₃ on ZnTe(110)", "semiconductor": "ZnTe", "semiconductor_face": "(110)", "contact": "TaPd3", "contact_structure": "relaxed from COD 1523443", "contact_space_group": "I4/mmm", "spin": "none, so any magnetic order is left out", "terminating_element": null, "segregated_element": null, "method": "Periodic cells of alternating semiconductor and contact, each with two interfaces and its own orientation of the contact, which takes the strain. The learned potential PET-MAD chose each cell's endings and arrangement. Our DFT code then relaxed all but the semiconductor's middle in r²SCAN (PAW, 480 eV). A barrier joins r²SCAN's Fermi level to the bulk's HSE06 band edges through the electrostatic potential in that middle, with spin–orbit coupling in the valence edge. It and the interface energy are means of the cell's two interfaces. The interface energy is against the bulk semiconductor and the strained contact, whose strain energy is the learned potential's, at the chemical potentials given, which are in the middle of any range that is left free, and against the pure element for any added atoms. That with no reservoir has each cell at the potentials that favour it least, of those that the two crystals allow. A relaxation has settled once its forces are under 0.12 eV/Å and the next step promises under 0.03 eV, or once they are under 0.35 eV/Å and two steps have gained under 0.03 eV.", "check_against_measurements": {"summary": "This method failed its comparison with measurements on such contacts. Against 47 published barriers of cleanly laid contacts on III–V crystals, nearly all pure metals and two on an antimony-covered face, it was 0.30 eV off (root mean square), and 0.19 eV too low on average. The difference between two contacts on one crystal was 0.22 eV off, which is worse than the 0.17 eV of predicting none, though the difference between two semiconductors under one metal did beat that. These compounds, the ordered alloys and interface energies are unchecked. So these values are this method's, and aren't known to be a real contact's.", "properties": {}}, "notes": ["with one cell, the barrier is that of the arrangement found, and another search could give a different one", "every interface is clean and at 0 K; the search lets the outer 3 to 4 Å of each crystal mix, which for a reactive metal can take up most or all of the contact, as that may be only 11 Å thick", "the search is short and can miss the lowest arrangement, and the barriers have no image lowering or band bending", "the k-mesh is shifted to leave out the zone's centre, so states at a band's very edge aren't sampled; a negative barrier means that the Fermi level lies in the band, and its size is rough", "VASP supplied the band edges' small steps from the k-mesh to the true extrema, and the spin–orbit shift", "the comparison with measurements above has no II–VI crystal; in a separate one, electron barriers on ZnS, ZnTe and CdTe were nearly 0.4 eV too low"], "electron_barrier_eV": 1.14, "hole_barrier_eV": 0.82, "hse06_band_gap_eV": 1.96, "interface_energy_J_per_m2": 0.65, "interface_energy_with_no_reservoir_J_per_m2": 1.32, "values_are": "means over the cells", "cells_without_a_result": 0, "barrier_standard_error_eV": 0.14, "barrier_standard_error_is": "from the 0.14 eV by which such a contact's cells usually scatter", "chemical_potentials_against_the_elements_eV": {"Zn": -0.57, "Te": -0.57, "Ta": -0.98, "Pd": -0.33}, "cells": [{"contact_face": "(101)", "contact_strains_percent": [4.7, -2.9], "area_angstrom2": 52.9, "formula": "Pd37Ta9Te25Zn23", "electron_barrier_eV": 1.14, "hole_barrier_eV": 0.82, "interface_energy_J_per_m2": 0.65, "rough_electron_barriers_at_the_semiconductors_upper_and_lower_faces_from_the_field_in_its_middle_eV": [1.21, 1.06], "k_mesh": [4, 4, 1], "largest_force_eV_per_angstrom": 0.042, "relaxation_settled": true, "thickest_mixed_layer_angstrom": 0.4, "contact_atoms": 46, "contact_atoms_over_3.6_angstrom_from_the_semiconductors": 27, "structure_from_the_learned_potential": {"lattice_angstrom": [[4.324, 6.115, 0.0], [-4.324, 6.115, 0.0], [-3.258, -0.931, 40.005]], "species": ["Ta", "Ta", "Ta", "Pd", "Pd", "Pd", "Pd", "Pd", "Pd", "Pd", "Pd", "Pd", "Zn", "Zn", "Pd", "Te", "Te", "Te", "Te", "Te", "Zn", "Zn", "Zn", "Zn", "Te", "Te", "Te", "Te", "Zn", "Zn", "Te", "Te", "Zn", "Zn", "Te", "Te", "Zn", "Zn", "Te", "Te", "Zn", "Zn", "Te", "Te", "Zn", "Zn", "Te", "Te", "Zn", "Zn", "Te", "Zn", "Te", "Zn", "Zn", "Zn", "Te", "Te", "Te", "Te", "Zn", "Pd", "Pd", "Pd", "Pd", "Pd", "Pd", "Pd", "Pd", "Pd", "Ta", "Ta", "Ta", "Pd", "Pd", "Pd", "Pd", "Pd", "Pd", "Pd", "Pd", "Pd", "Ta", "Ta", "Ta", "Pd", "Pd", "Pd", "Pd", "Pd", "Pd", "Pd", "Pd", "Pd"], "cartesian_positions_angstrom": [[-2.125, 4.779, -17.638], [2.214, 6.816, -17.62], [-2.109, 8.859, -17.618], [-0.389, 6.816, -16.87], [-0.39, 2.742, -16.873], [-0.382, 10.892, -16.818], [1.392, 8.853, -15.966], [-2.932, 6.818, -15.967], [1.386, 4.778, -15.951], [-1.204, 4.781, -15.05], [3.09, 6.835, -15.017], [-1.233, 8.838, -15.016], [0.476, 2.724, -14.464], [0.476, 6.836, -14.463], [0.505, 10.897, -14.063], [2.264, 4.78, -13.36], [2.209, 8.906, -13.316], [-2.118, 6.771, -13.318], [0.003, 10.833, -9.893], [-0.009, 4.716, -9.901], [-2.165, 3.478, -9.209], [2.158, 3.498, -9.204], [-0.003, 6.071, -7.623], [0.003, 12.189, -7.617], [-2.164, 7.618, -7.552], [2.16, 7.612, -7.55], [0.0, 10.701, -5.405], [0.0, 4.586, -5.405], [2.162, 3.057, -5.405], [-2.162, 3.057, -5.405], [-2.162, 7.643, -3.243], [2.162, 7.643, -3.243], [-4.324, 6.115, -3.243], [0.0, 6.115, -3.243], [0.0, 10.701, -1.081], [0.0, 4.586, -1.081], [-2.162, 9.172, -1.081], [-2.162, 3.057, -1.081], [-2.162, 7.643, 1.081], [2.162, 7.643, 1.081], [-4.324, 6.115, 1.081], [0.0, 6.115, 1.081], [0.0, 10.701, 3.243], [0.0, 4.586, 3.243], [-2.162, 9.172, 3.243], [-2.162, 3.057, 3.243], [-2.162, 7.643, 5.405], [2.162, 7.643, 5.405], [-4.324, 6.115, 5.405], [0.0, 6.115, 5.405], [0.004, 4.509, 7.546], [2.111, 9.172, 7.542], [-0.01, 10.749, 7.577], [-2.116, 9.154, 7.59], [-0.041, 0.357, 9.444], [0.059, 6.012, 9.678], [2.026, 7.782, 9.763], [-2.041, 7.68, 9.838], [-0.205, 4.019, 11.87], [-0.228, 11.825, 12.051], [-0.264, 7.949, 12.242], [-2.87, 7.946, 12.677], [1.428, 5.959, 12.753], [1.493, 9.873, 12.781], [-1.212, 5.921, 13.678], [-1.206, 9.922, 13.701], [-1.19, 1.783, 13.696], [0.551, 3.85, 14.56], [-3.741, 5.888, 14.615], [0.569, 7.922, 14.636], [-2.056, 7.926, 15.336], [2.268, 5.902, 15.355], [-2.043, 3.836, 15.37], [-0.281, 5.882, 16.309], [-0.275, 9.964, 16.32], [-0.278, 1.813, 16.321], [1.441, 7.924, 17.178], [-2.885, 5.883, 17.161], [1.433, 3.849, 17.128], [-1.169, 7.925, 17.988], [3.155, 5.885, 17.991], [-1.156, 3.849, 18.01], [0.616, 1.812, 18.876], [0.613, 5.884, 18.876], [0.616, 9.969, 18.877], [-1.934, 5.886, 19.752], [2.382, 3.848, 19.734], [2.393, 7.926, 19.76], [-0.212, 7.924, 20.576], [4.111, 5.884, 20.579], [-0.202, 3.848, 20.608], [-2.809, 7.926, 21.462], [1.513, 5.882, 21.461], [1.514, 9.963, 21.464]]}, "structure_relaxed_in_r2scan": {"lattice_angstrom": [[4.324, 6.115, 0.0], [-4.324, 6.115, 0.0], [-3.239, -0.933, 39.985]], "species": ["Ta", "Ta", "Ta", "Pd", "Pd", "Pd", "Pd", "Pd", "Pd", "Pd", "Pd", "Pd", "Zn", "Zn", "Pd", "Te", "Te", "Te", "Te", "Te", "Zn", "Zn", "Zn", "Zn", "Te", "Te", "Te", "Te", "Zn", "Zn", "Te", "Te", "Zn", "Zn", "Te", "Te", "Zn", "Zn", "Te", "Te", "Zn", "Zn", "Te", "Te", "Zn", "Zn", "Te", "Te", "Zn", "Zn", "Te", "Zn", "Te", "Zn", "Zn", "Zn", "Te", "Te", "Te", "Te", "Zn", "Pd", "Pd", "Pd", "Pd", "Pd", "Pd", "Pd", "Pd", "Pd", "Ta", "Ta", "Ta", "Pd", "Pd", "Pd", "Pd", "Pd", "Pd", "Pd", "Pd", "Pd", "Ta", "Ta", "Ta", "Pd", "Pd", "Pd", "Pd", "Pd", "Pd", "Pd", "Pd", "Pd"], "cartesian_positions_angstrom": [[-2.153, 4.778, -17.665], [2.195, 6.828, -17.628], [-2.13, 8.845, -17.622], [-0.399, 6.812, -16.864], [-0.401, 2.746, -16.869], [-0.391, 10.894, -16.795], [1.374, 8.834, -15.954], [-2.95, 6.838, -15.955], [1.394, 4.778, -15.938], [-1.251, 4.779, -15.092], [3.062, 6.816, -15.004], [-1.259, 8.855, -15.004], [0.46, 2.742, -14.466], [0.46, 6.815, -14.459], [0.509, 10.889, -14.049], [2.316, 4.778, -13.349], [2.288, 8.918, -13.337], [-2.039, 6.751, -13.346], [0.015, 10.83, -9.892], [0.005, 4.713, -9.899], [-2.152, 3.468, -9.212], [2.172, 3.484, -9.206], [0.003, 6.061, -7.634], [0.007, 12.174, -7.629], [-2.157, 7.614, -7.543], [2.167, 7.609, -7.541], [0.0, 10.701, -5.405], [0.0, 4.586, -5.405], [2.162, 3.057, -5.405], [-2.162, 3.057, -5.405], [-2.162, 7.643, -3.243], [2.162, 7.643, -3.243], [-4.324, 6.115, -3.243], [0.0, 6.115, -3.243], [0.0, 10.701, -1.081], [0.0, 4.586, -1.081], [-2.162, 9.172, -1.081], [-2.162, 3.057, -1.081], [-2.162, 7.643, 1.081], [2.162, 7.643, 1.081], [-4.324, 6.115, 1.081], [0.0, 6.115, 1.081], [0.0, 10.701, 3.243], [0.0, 4.586, 3.243], [-2.162, 9.172, 3.243], [-2.162, 3.057, 3.243], [-2.162, 7.643, 5.405], [2.162, 7.643, 5.405], [-4.324, 6.115, 5.405], [0.0, 6.115, 5.405], [0.021, 4.528, 7.562], [2.132, 9.174, 7.538], [0.017, 10.758, 7.562], [-2.097, 9.164, 7.616], [-0.013, 0.343, 9.461], [0.115, 6.014, 9.73], [2.065, 7.788, 9.727], [-1.997, 7.669, 9.872], [-0.219, 4.008, 11.861], [-0.221, 11.817, 12.036], [-0.251, 7.946, 12.249], [-2.92, 7.941, 12.665], [1.428, 5.94, 12.717], [1.487, 9.876, 12.776], [-1.22, 5.915, 13.685], [-1.228, 9.919, 13.702], [-1.223, 1.773, 13.734], [0.539, 3.84, 14.546], [-3.748, 5.889, 14.601], [0.552, 7.917, 14.644], [-2.059, 7.924, 15.33], [2.239, 5.892, 15.345], [-2.065, 3.831, 15.363], [-0.298, 5.88, 16.31], [-0.291, 9.965, 16.318], [-0.282, 1.808, 16.328], [1.425, 7.925, 17.18], [-2.901, 5.871, 17.156], [1.417, 3.853, 17.118], [-1.19, 7.922, 17.971], [3.136, 5.886, 17.976], [-1.167, 3.845, 18.003], [0.607, 1.808, 18.881], [0.6, 5.88, 18.875], [0.606, 9.963, 18.876], [-1.946, 5.879, 19.748], [2.368, 3.848, 19.721], [2.384, 7.925, 19.758], [-0.22, 7.92, 20.552], [4.103, 5.888, 20.559], [-0.203, 3.844, 20.598], [-2.8, 7.926, 21.452], [1.523, 5.88, 21.449], [1.52, 9.96, 21.454]]}}], "notes_on_the_results": {"notes": ["the search could add or remove atoms at the chemical potentials given, as if from a reservoir, and the interface energy includes what that gained; had the two crystals been their only source, with pure elements left over, the same cells would give 1.32 J/m², or less if those elements reacted in turn", "the calculated gap is 0.2 to 0.4 eV narrower than the measured one"]}, "run_times": ["structure search with the learned potential PET-MAD, 3 runs (94 to 159 atoms): 751 to 986 s each on 16 vCPUs (AMD EPYC).", "r²SCAN relaxation in our DFT code (94 atoms): 245 s on 16 vCPUs (AMD EPYC).", "r²SCAN single point in our DFT code (94 atoms): 851 s on 16 vCPUs (AMD EPYC)."]}